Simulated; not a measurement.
{"formula": "Sr6Bi3O2", "space_group": "I4/mmm", "property": "surface energy and work function", "of": {"face": "(1 0 1)", "termination": "Sr, with O at 0.09 Å beneath it as cut"}, "method": {"name": "r²SCAN+rVV10 on a slab", "program": "dft", "known_error": "In our r²SCAN tests, work functions were 0.2 eV too low on average and up to 0.7 (37 faces of 16 crystals), and five elements' mean surface energies within 21% of measurement; compounds' are untested."}, "notes": ["The surface stress is rough: in our test on one face of a metal, it went from 0.8 to 1.9 N/m with the mesh and the thickness.", "The cut breaks 11.7 Sr–Bi (3.41 to 3.56 Å) and 2.9 Sr–O (2.55 Å) bonds per nm², for the two new faces together.", "The slab is bare and stoichiometric. A learned potential (PET-OMat) chose its cut and starting positions, from which r²SCAN+rVV10 relaxed it. A reconstruction may have been missed, and no other thickness was tried.", "The values leave out spin–orbit coupling."], "structure": {"cell": {"a": 5.002, "c": 26.972}, "sites": [["Sr", "4e", 0, 0, 0.3065], ["Sr", "8g", 0, 0.5, 0.0858], ["Bi", "2a", 0, 0, 0], ["Bi", "4e", 0, 0, 0.1779], ["O", "4e", 0, 0, 0.3964]], "relaxed_in": "r²SCAN+rVV10", "starting_structure": "a calculated one from the Alexandria database", "slab": {"atoms": 33, "thickness_A": 14.8, "surface_cell": {"a": 5.0, "b": 13.94, "gamma": 100.3}}}, "values": {"surface_energy_J_per_m2": 0.66, "work_function_eV": 3.08, "tensile_surface_stress_averaged_over_directions_N_per_m": 0.6, "outer_atoms_move_out_from_slab_middle_A": {"Sr": -0.01}}, "ground_state": {"method": "r²SCAN+rVV10", "program": "dft", "energy_above_hull_meV_per_atom": 71, "magnetic_order": "none"}, "notes_on_the_results": {"notes": ["The remaining notes are on the crystal's structure and ground state.", "Spin–orbit coupling takes the ground state's density of states at the Fermi level from 0.47 to 0.33 per eV per atom."]}, "run_times": {"this_property": ["The learned potential PET-OMat, first guess at the structure, which DFT may not use (11 atoms): 10 s on 4 vCPUs (AMD EPYC).", "The learned potential PET-OMat, screening and relaxations of candidate slabs, 3 runs (at most 112 atoms): from 47 s (1 face) to 4.0 min (13 faces) on 16 vCPUs (AMD EPYC), summing to 5.8 min.", "r²SCAN+rVV10 relaxation in a fixed cell, 3 runs (cell with vacuum): from 12 s (11 atoms, 64 k-points, 4 steps) to 1.9 min (33 atoms, 24 k-points, 5 steps) on 16 vCPUs (AMD EPYC), summing to 3.5 min.", "r²SCAN+rVV10 single point (11 atoms, 121 k-points, cell with vacuum): 25 s on 4 vCPUs (AMD EPYC).", "r²SCAN+rVV10 single point, 5 runs: from 26 s (11 atoms, 605 k-points) to 77 s (33 atoms, 44 k-points, cell with vacuum) on 16 vCPUs (AMD EPYC), summing to 4.3 min.", "Together these used 3.7 vCPU-hours.", "These runs were for 3 cuts of its faces together."]}}